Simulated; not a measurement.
{"formula": "YPt3Ga2", "space_group": "P6/mmm", "property": "orbital make-up of the electronic states", "method": {"name": "r²SCAN, with Löwdin's projections of the states", "program": "our DFT code", "known_error": "In our tests on 61 crystals, our DFT code and VASP agreed within 0.05 eV on a centre and 1 point on a share nine times in ten, but another choice of orbitals often changes a share by 10 to 60% of itself, and typically moves a centre by 0.1 eV, or by 0.3 for an early metal's d and 0.7 for a metal's p."}, "notes": ["Our DFT code projects the states on free atoms' orbitals, made orthogonal by Löwdin's method, and our own script averages over energy, so counts and shares are approximate.", "A shell's centre is the mean energy of the middle 80% of its filled states, over all its element's atoms, and its marks are the means around their 10% and 90% points. Its count includes its share of the bonds, so a formally empty shell has one too.", "Energies are from the Fermi level, and states are counted down to −12 eV, or −17 for Y 4d, Ga 4s and Ga 4p. A shell may have gaps between its marks, so its centre is a mean and needn't be a level. Weight in a distant band can pull a mark far out, and the centre too.", "Densities of states are of both spins, and are converged to about 5%, except beside narrow peaks and in dips. Those at the Fermi level are averaged over about 0.1 eV, so beside a steep edge they take in its tail.", "The rest of the states lies in shells that aren't named, such as most elements' outer s, or in no orbital, as between the atoms. Most metals' empty p shells aren't projected on, so their neighbours' counts and shares take in part of that weight.", "The d shell of Y is wide enough to take in part of the neighbours' states, so its weight in the filled states and at the Fermi level can be too high.", "These states are calculated without spin–orbit coupling, which would split Pt 5d."], "structure": {"cell": {"a": 5.516, "c": 3.995}, "sites": [["Y", "1a", 0, 0, 0], ["Pt", "3g", 0.5, 0, 0.5], ["Ga", "2c", "1/3", "2/3", 0]], "relaxed_in": "r²SCAN", "starting_structure": "a calculated one from the Alexandria database"}, "values": {"filled_shells": {"Y 4d": {"electrons_per_atom": 1.9, "centre_eV": -3.09, "lower_mark_eV": -7.4, "upper_mark_eV": -0.5}, "Pt 5d": {"electrons_per_atom": 8.9, "centre_eV": -4.05, "lower_mark_eV": -6.3, "upper_mark_eV": -2.1}, "Ga 4s": {"electrons_per_atom": 1.1, "centre_eV": -7.8, "lower_mark_eV": -10.3, "upper_mark_eV": -2.4}, "Ga 4p": {"electrons_per_atom": 2.3, "centre_eV": -4.38, "lower_mark_eV": -8.0, "upper_mark_eV": -0.9}}, "states_at_the_fermi_level_per_eV_per_atom": 0.29, "mean_states_per_eV_per_atom_in_ranges_from_the_fermi_level": {"−1.5 to 0 eV": 0.35, "−0.3 to 0 eV": 0.28, "0 to 0.3 eV": 0.34, "0 to 1.5 eV": 0.56}, "shares_at_the_fermi_level_percent": {"Pt 5d": 34, "Ga 4p": 25, "Y 4d": 22, "Ga 4s": 3, "the rest": 16}, "states_at_the_fermi_level_per_eV_per_atom_of_its_element": {"Y 4d": 0.39, "Pt 5d": 0.2, "Ga 4s": 0.026, "Ga 4p": 0.22}}, "ground_state": {"method": "r²SCAN", "program": "our DFT code", "energy_above_hull_meV_per_atom": 60, "magnetic_order": "none"}, "notes_on_the_results": {"notes": ["Within 1.5 eV of the Fermi level the density of states, per eV and atom and averaged over about 0.1 eV, is highest (0.94) at +0.85 eV. It stays above half of that from +0.48 to +1.23 eV. Within 1.5 eV of the Fermi level it is lowest (0.27) at the upper end of that range.", "The remaining notes are on the crystal's structure and ground state.", "The crystal lies 60 meV per atom above another structure of this formula, one from Alexandria in space group P6_3/mmc."]}, "run_times": {"this_property": ["Our DFT code, r²SCAN single point with density of states (6 atoms, 576 k-points, 3,332-point k-mesh for the density of states): 33 s on 4 vCPUs (Intel Xeon)."]}}